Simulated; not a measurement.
{"formula": "Pt2VS6", "space_group": "P-1", "property": "lattice thermal conductivity", "of": {"temperature_K": 300}, "method": {"name": "the phonons' Boltzmann equation with three-phonon, four-phonon and isotope scattering but none by electrons or spins, and wave-like tunnelling between branches, on forces from r²SCAN+rVV10", "program": "The DFT code, phono3py 4.13 and FourPhonon 1.3, with our own scripts for the force constants", "known_error": "In our test of r²SCAN+rVV10 near 300 K on 14 crystals of layers or chains, and none of molecules, it was typically a factor of 1.4 from the measured value, and mostly too high. None of those was a metal or a magnet, or held hydrogen."}, "notes": ["The crystal is taken as perfectly ordered, and any mixing of its elements on one kind of site, as in a solid solution, would usually lower the conductivity, and greatly if their masses differ widely.", "The conductivity is a mean over directions, for the perfect lattice as it is at 0 K, whether or not that survives to this temperature.", "The force constants were fitted to the forces in 70 randomly displaced supercells, without the long-range forces of Born charges, which need a gap.", "Across weak bonds the value is the least sure: in three layered crystals, other random supercells moved it by 11 to 24%, and the ratio of the best direction to the worst by up to 37%.", "The forces are those of the ferromagnetic state that was calculated, at 0 K. Heat that the spins carry is left out, and so is their scattering of phonons. That scattering would lower the lattice's part, above all where the spins are disordered.", "The strongest bonds set the cubic forces' share, which says little of a loosely held atom.", "The carriers' medians are weighted by the heat that each mode carries, and that of the free path needn't be the product of the other two. These medians follow whichever modes still carry the heat, so more scattering can raise them.", "The carriers' speed along a direction is only its part that way, and the figures that name no direction are of the mean.", "Branches are counted from the lowest at each wavevector.", "The phonons' mesh has 441 wavevectors, and a listed mode's share of the heat is that of all its equivalent wavevectors together. The modes nearest Γ also stand for the longer waves that the mesh misses, so their shares, and those of the lowest frequencies, depend on the mesh.", "Tunnelling between branches is in the conductivity, and is left out of the shares of the heat and of the medians.", "An element's sites are numbered in the order in which the structure lists them.", "The heat capacity and the diffusivity too are the vibrations' alone.", "The supercells' electrons are smeared by 0.2 eV, which weakens any anomaly that comes from the Fermi surface.", "Wavevectors q are in the reciprocal axes of the conventional cell.", "The values leave out spin–orbit coupling.", "The remaining notes are on the crystal's structure and ground state.", "r²SCAN+rVV10 can choose the wrong magnetic order, or give one to a crystal that really has none."], "caution": "The crystal's structure or ground state is in some doubt; see the notes after the results.", "structure": {"cell": {"a": 6.012, "b": 6.947, "c": 9.004, "alpha": 99.2, "beta": 95.52, "gamma": 107.79}, "sites": [["Pt", "2i", 0.0014, 0.4131, 0.1765], ["Pt", "2i", 0.0034, 0.0903, 0.8325], ["V", "2i", 0.0227, 0.2635, 0.4747], ["S", "2i", 0.2181, 0.698, 0.0751], ["S", "2i", 0.2261, 0.0307, 0.4123], ["S", "2i", 0.2271, 0.2035, 0.0816], ["S", "2i", 0.2275, 0.3757, 0.7375], ["S", "2i", 0.2429, 0.889, 0.7509], ["S", "2i", 0.2497, 0.5586, 0.4216]], "relaxed_in": "r²SCAN+rVV10", "starting_structure": "a calculated one from the Alexandria database"}, "values": {"conductivity_W_per_m_K": 2.1, "conductivity_by_axis_W_per_m_K": {"a": 0.91, "b": 3.5, "c": 2.3}, "principal_conductivities_W_per_m_K": [0.72, 1.9, 3.7], "isotopically_pure_conductivity_W_per_m_K": 2.1, "conductivity_in_100_nm_grains_W_per_m_K": 1.6, "conductivity_by_axis_within_one_100_nm_grain_W_per_m_K": {"a": 0.59, "b": 2.7, "c": 1.7}, "frequency_below_which_heat_is_carried_in_100_nm_grains_cm-1": {"50%": 42, "90%": 107}, "percent_of_heat_by_the_lowest_three_branches_in_100_nm_grains": 73, "lattice_thermal_diffusivity_mm2_per_s": 1.1, "isochoric_heat_capacity_MJ_per_m3_K": 1.88, "heat_carriers": {"median_free_path_nm": 28, "median_speed_km_per_s": 2.2, "median_lifetime_ps": 11, "percent_of_heat_capacity_that_carries_half_the_heat": 0.89}, "heat_carriers_along_the_best_direction": {"median_speed_km_per_s": 2.1, "median_lifetime_ps": 9.9, "percent_of_heat_capacity_that_carries_half_the_heat": 0.69}, "heat_carriers_along_the_worst_direction": {"median_speed_km_per_s": 1.2, "median_lifetime_ps": 39, "percent_of_heat_capacity_that_carries_half_the_heat": 0.09}, "frequency_below_which_heat_is_carried_cm-1": {"50%": 39, "90%": 98}, "percent_of_heat_by_frequency_cm-1": {"0 to 20": 14, "20 to 40": 40, "40 to 60": 22, "60 to 80": 7, "80 to 100": 7, "100 to 120": 4, "120 to 140": 2, "over 140": 4}, "percent_of_heat_by_branch": {"1": 31, "2": 21, "3": 27, "4": 3, "5": 3, "6": 1, "7 to 54": 14}, "modes_that_carry_the_most_heat": [{"branch": 3, "at": "q = (1/9, −1/7, 1/7)", "equivalent_wavevectors": 2, "frequency_cm-1": 39, "speed_km_per_s": 4.6, "lifetime_ps": 26, "percent_of_heat": 2.6}, {"branch": 3, "at": "q = (0, 1/7, −1/7)", "equivalent_wavevectors": 2, "frequency_cm-1": 38, "speed_km_per_s": 4.7, "lifetime_ps": 21, "percent_of_heat": 2.5}, {"branch": 3, "at": "q = (1/9, 0, 0)", "equivalent_wavevectors": 2, "frequency_cm-1": 16, "speed_km_per_s": 2.4, "lifetime_ps": 81, "percent_of_heat": 2.4}, {"branch": 3, "at": "q = (1/9, 1/7, −1/7)", "equivalent_wavevectors": 2, "frequency_cm-1": 39, "speed_km_per_s": 4.5, "lifetime_ps": 23, "percent_of_heat": 1.9}, {"branch": 3, "at": "q = (2/9, −1/7, 1/7)", "equivalent_wavevectors": 2, "frequency_cm-1": 41, "speed_km_per_s": 4.3, "lifetime_ps": 24, "percent_of_heat": 1.6}, {"branch": 1, "at": "q = (0, 0, 1/7)", "equivalent_wavevectors": 2, "frequency_cm-1": 8, "speed_km_per_s": 1.6, "lifetime_ps": 130, "percent_of_heat": 1.4}, {"branch": 1, "at": "q = (0, 1/7, −1/7)", "equivalent_wavevectors": 2, "frequency_cm-1": 11, "speed_km_per_s": 1.6, "lifetime_ps": 88, "percent_of_heat": 1.2}, {"branch": 2, "at": "q = (1/9, 0, 0)", "equivalent_wavevectors": 2, "frequency_cm-1": 8, "speed_km_per_s": 1.3, "lifetime_ps": 130, "percent_of_heat": 1.2}], "heat_capacity_weighted_anharmonic_linewidth_percent_of_frequency": 3.8, "cubic_forces_at_classical_thermal_displacements_percent_of_harmonic": 16, "four_phonon_percent_of_heat_carrying_phonons_scattering": 6, "tunnelling_percent_of_conductivity": 11}, "ground_state": {"method": "r²SCAN+rVV10", "program": "dft", "energy_above_hull_meV_per_atom": 61, "magnetic_order": "ferromagnetic", "kind_of_order_is_decided_in_this_method": false}, "notes_on_the_results": {"notes": ["The direction of the lowest principal value lies 5° from the normal to b and c.", "In r²SCAN+rVV10 the crystal has no gap, or one of under 0.1 eV. Heat that electrons carry, which is most of a good metal's, is left out, and so is their scattering of phonons. In our test, InAs, InSb and black phosphorus, whose calculated gaps are under 0.1 eV, came within 13% of their measured conductivities. Cu, TiC and θ-TaN came within 15% of the lattice's part in published calculations that have that scattering, but W was 4 times as high. Al was about 2 to 3.5 times as high as published even without it. TiN, HfN, TaC and NbC, which were checked for their high values, were 4 to 9 times as high as published lattice parts.", "The conductivity would be 7% higher without four-phonon scattering, and 2% lower in the relaxation-time approximation.", "Our own correction for the longest sound waves, which phono3py's mesh samples poorly, gives 10% of the conductivity.", "The grains' walls are taken to scatter every phonon. The conductivity in grains includes 0.24 W/(m K) of tunnelling, which was calculated again with the walls' scattering added to the modes' widths. The values by axis within one grain include tunnelling.", "Tunnelling isn't calculated again for the mean values without four-phonon scattering and with one isotope of each element, but is held at 0.23 W/(m K).", "By the fitted force constants, the lowest optical mode at Γ is 70 cm⁻¹, moving the atoms mostly along b, with 65% of its kinetic energy on V, 23% on S (11% on S2) and 12% on Pt; and the lowest mode of the waves that double the cell, at q = (1/2, 0, 0), is 17 cm⁻¹, with 60% of its kinetic energy on Pt (30% on Pt2 and 30% on Pt1), 30% on S and 10% on V. Under 40 cm⁻¹ the fit can be off by tens of cm⁻¹, and can hide a weak instability. A mode can be low because its atoms are heavy, so these shares needn't show which atom is held most loosely.", "A separate calculation of its harmonic spectrum, by frozen waves, found no imaginary mode at its own wavevectors.", "The remaining notes are on the crystal's structure and ground state.", "The crystal's relaxation began in space group C2/m with 9 atoms in the primitive cell, and didn't keep that symmetry.", "The magnetic order is undecided, since the lowest states are too close to rank with confidence.", "Calculated moments can open a gap as narrow as this crystal's in one that is really a metal, as r²SCAN's do in TaSe₂, though a real gap may also be wider."]}, "run_times": {"this_property": ["Drawing of randomly displaced supercells: 5 s on 4 vCPUs (AMD EPYC).", "r²SCAN+rVV10 single point, 74 runs (spin-polarised): from 1.8 min (108 atoms, 8 k-points) to 20 min (180 atoms, 12 k-points) on 16 vCPUs, summing to 9.8 h.", "phono3py and FourPhonon, phonon Boltzmann transport with three-phonon scattering and randomly sampled four-phonon processes, after a fit of force constants to given forces (18 atoms, 441 three-phonon q-points): 18 min on 16 vCPUs (AMD EPYC).", "Together these used 162 vCPU-hours."]}}